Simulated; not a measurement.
{"formula": "ScCo3Si2", "space_group": "P6/mmm", "property": "plasma frequency and Fermi velocity", "method": {"name": "r²SCAN", "program": "The DFT code and BoltzTraP2 26.3.1", "known_error": "In our tests on 28 metals, its plasma frequencies missed the measured ones by 13% in the median and were mostly too high, most of all in the magnets Fe and FeSn, at 1.7 and 2.6 times the measured."}, "notes": ["BoltzTraP2 interpolated the bands from 560 irreducible k-points. The sums over the Fermi surface are at 300 K, without spin–orbit coupling. The plasma frequency is Drude's, unscreened. All electrons are taken to have one mean free path λ, which isn't calculated. Correlations that make electrons heavier are left out.", "The remaining notes are on the crystal's structure and ground state.", "r²SCAN puts the magnetic metals Cr, Fe and Co too low in energy beside many of their compounds, so one that has been made can seem unstable, most of all where that element is among its competing phases."], "structure": {"cell": {"a": 4.992, "c": 3.496}, "sites": [["Sc", "1a", 0, 0, 0], ["Co", "3g", 0.5, 0, 0.5], ["Si", "2c", "1/3", "2/3", 0]], "relaxed_in": "r²SCAN", "starting_structure": "a calculated one from the Open Quantum Materials Database"}, "values": {"plasma_frequency_eV": 4.15, "rms_fermi_velocity_1e5_m_per_s": 4.73, "resistivity_times_mean_free_path_1e-16_ohm_m2": 14.9, "lowest_plasma_frequency_eV": 2.52, "highest_plasma_frequency_eV": 6.25, "resistivity_times_mean_free_path_along_best_axis_1e-16_ohm_m2": 7.16, "resistivity_times_mean_free_path_along_worst_axis_1e-16_ohm_m2": 32.1}, "ground_state": {"method": "r²SCAN", "program": "dft", "energy_above_hull_meV_per_atom": 32, "magnetic_order": "none"}, "notes_on_the_results": {"notes": ["The plasma frequency is 2.52 eV in the ab plane and 6.25 along c, with a root mean square of 4.15. On their own k-mesh, these sums have 0.37 states per eV and atom at the Fermi level.", "The resistivity times λ is 32.1 × 10⁻¹⁶ Ω m² in the ab plane and 7.16 along c, with a harmonic mean of 14.9."]}, "run_times": {"this_property": ["r²SCAN single point with band energies, 4 runs (6 atoms, 704 k-points): from 10 s (bands at 98 k-points) to 17 s (bands at 320 k-points) on 4 vCPUs (AMD EPYC), summing to 56 s.", "r²SCAN single point with band energies (6 atoms, 704 k-points, bands at 560 k-points): 7 s on 16 vCPUs (AMD EPYC).", "BoltzTraP2, band interpolation and Boltzmann transport, 3 runs (6 atoms, 4 bands): from 6 s (560 irreducible k-points) to 8 s (210 irreducible k-points) on 4 vCPUs, summing to 22 s.", "Together these used 7.1 vCPU-minutes."]}}